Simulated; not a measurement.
{"formula": "UTiI6", "space_group": "C2/m", "property": "band gap", "method": {"name": "HSE06, without phonons or spin–orbit coupling", "program": "dft", "known_error": "We have no test on such magnets, and in our tests on four magnetic dioxides of actinides HSE06 missed the measured gap by 0.3 eV on average."}, "notes": ["The least direct gap is taken within one spin.", "HSE06 can hold up moments and open a false gap in a compound that is really a metal, as many with one d electron or a mixed valence are.", "Spin–orbit coupling, which is left out, splits a partly filled f shell, and may change this gap markedly.", "Coordinates of k are in the reciprocal axes of the conventional cell.", "The remaining notes are on the crystal's structure and ground state.", "A partly filled 5f shell has several states in r²SCAN, and a calculation can end in one that is up to 0.1 eV per atom above the lowest, with another gap and another ranking of the magnetic orders.", "The ground state's moments on uranium are the spins alone, without the orbital moments that spin–orbit coupling brings. The real moments on uranium, and their order, may be quite different, or they may vanish.", "r²SCAN puts the filled 5f levels of uranium too high and the empty ones too low, so the real gap may be much wider than r²SCAN's, as it was by 1.5 to 2 eV in our tests of three dioxides.", "r²SCAN+U+rVV10 can choose the wrong magnetic order, or give one to a crystal that really has none.", "With a U, an order of the d orbitals can distort a crystal far more than it really does."], "caution": "Some of these results are doubtful; see the notes after them.", "structure": {"cell": {"a": 7.305, "b": 12.621, "c": 7.111, "beta": 90.17}, "sites": [["U", "2a", 0, 0, 0], ["Ti", "2c", 0, 0, 0.5], ["I", "4i", 0.3248, 0, 0.2635], ["I", "8j", 0.1652, 0.162, 0.7377]], "relaxed_in": "r²SCAN+U+rVV10 (U = 1.4 eV on Ti)", "starting_structure": "a calculated one from the Alexandria database"}, "values": {"band_gap_eV": 1.33, "gap_type": "indirect", "valence_top_at": "Γ", "conduction_bottom_at": "zone-boundary point k = (0.5, 0.5, 0)", "least_direct_gap_eV": 1.4, "least_direct_gap_at": "zone-boundary point k = (0.5, 0.5, 0)", "band_gap_with_spin_orbit_eV": null, "sizes_of_the_largest_moments_within_atomic_spheres_μB": {"U": 2.19, "Ti": 1.5}}, "ground_state": {"method": "r²SCAN+U+rVV10", "program": "dft", "energy_above_hull_meV_per_atom": 30, "band_gap_eV": 0.58, "band_gap_with_spin_orbit_eV": 0.66, "magnetic_order": "ferromagnetic", "kind_of_order_is_decided_in_this_method": false}, "notes_on_the_results": {"notes": ["Both edges belong to the majority spin.", "HSE06's state is the lower of two that were found with the d or f orbitals filled differently, by 43 meV per atom.", "HSE06 with spin–orbit coupling isn't set up here for magnets. The change that the coupling makes in r²SCAN+U+rVV10 would leave a gap of 1.42 eV, but what it does to this partly filled shell there needn't hold in HSE06.", "The remaining notes are on the crystal's structure and ground state.", "The crystal's structure is within 0.1 Å of space group P-31m.", "The crystal's relaxation began in space group P-31m with 8 atoms in the primitive cell, and didn't keep that symmetry.", "The magnetic order is undecided, since the lowest states are too close to rank with confidence."]}, "run_times": {"this_property": ["HSE06 single point with band energies, with its SCF unconverged (8 atoms, 3×3×3 k-mesh, bands at 8 k-points, spin-polarised): 75 s on 16 vCPUs (Intel Xeon).", "HSE06 single point with band energies, 2 runs (8 atoms, 3×3×3 k-mesh, bands at 8 k-points, spin-polarised): 8.4 to 18 min each on 16 vCPUs (AMD EPYC).", "PBEsol+U single point, 2 runs (8 atoms, 8 k-points, spin-polarised): 23 s to 4.2 min each on 4 vCPUs (Intel Xeon).", "PBEsol+U search for the lowest filling of the orbitals (8 atoms, 8 k-points, spin-polarised, light settings): 4.5 min on 4 vCPUs (Intel Xeon).", "Together these used 7.9 vCPU-hours."]}}